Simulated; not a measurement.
{"formula": "BaTiS4", "space_group": "C2/c", "property": "relaxed structure and formation energy", "method": {"name": "r²SCAN+rVV10", "program": "dft"}, "notes": ["A learned potential took the relaxation's first steps, and DFT finished it. No distortion of lower symmetry was looked for, except any that an order of spins or orbitals brings, so the crystal may be unstable against one.", "The hull is built from a list of measured and predicted phases of these elements, in the same method. Most of those were relaxed by a learned potential and then loosely by DFT, which in a few left the potential's cell as it was.", "In our tests the cohesive energies of 22 transition metals missed by 0.4 eV per atom on average, and a compound carries its elements' errors in proportion.", "A label such as S1 counts that element's sites, in the structure's order.", "The formation energy is relative to bcc Ba, ω-Ti (lower in r²SCAN+rVV10 than its usual form) and orthorhombic S₈.", "Our list of phases has no other structure of this formula, so none was compared.", "The gap in r²SCAN+rVV10 is typically 20 to 30% too narrow, by our tests."], "structure": {"cell": {"a": 6.986, "b": 16.708, "c": 5.671, "beta": 95.96}, "sites": [["Ba", "4e", 0, 0.1803, 0.25], ["Ti", "4e", 0, 0.4147, 0.25], ["S", "8f", 0.1266, 0.4421, 0.6695], ["S", "8f", 0.2503, 0.3345, 0.2163]], "relaxed_in": "r²SCAN+rVV10", "before_relaxation": {"source": "a calculated one from the Alexandria database", "space_group": "C2/c", "cell": {"a": 7.082, "b": 16.926, "c": 5.72, "beta": 95.26}, "sites": [["Ba", "4e", 0, 0.1822, 0.25], ["Ti", "4e", 0, 0.4154, 0.25], ["S", "8f", 0.1249, 0.4429, 0.6673], ["S", "8f", 0.2493, 0.3356, 0.2188]]}}, "values": {"formation_energy_eV_per_atom": -1.523, "energy_above_hull_meV_per_atom": 128, "cohesive_energy_eV_per_atom": 4.76, "band_gap_eV": 1.57, "gap_is_direct": false, "least_direct_gap_eV": 1.71, "density_g_per_cm3": 3.16, "volume_Å3_per_atom": 27.43, "magnetic_order": "none", "dimensions_of_bonding": 3, "is_polar": false, "nearest_neighbours_Å": {"S–S": 2.07, "Ti–S": 2.23, "Ba–S": 3.13}, "neighbours": {"Ba": "8 S at 3.13 to 3.34 Å", "Ti": "6 S (2 at 2.23, 2 at 2.49 and 2 at 2.61 Å)", "S1": "1 S at 2.07 Å, 2 Ti at 2.49 and 2.61 Å and 1 Ba at 3.31 Å", "S2": "1 Ti at 2.23 Å and 3 Ba (1 at 3.13, 1 at 3.32 and 1 at 3.34 Å)"}, "shortest_distances_of_other_pairs_Å": {"Ba–Ti": 3.92}, "lowest_mixture_of_other_formulas": [{"formula": "BaTiS3", "space_group": "Cc", "share_of_atoms": 0.556, "formation_energy_eV_per_atom": -1.979, "structure_is_from": "Alexandria"}, {"formula": "BaS3", "space_group": "P-42_1m", "share_of_atoms": 0.222, "formation_energy_eV_per_atom": -1.321, "structure_is_from": "the Materials Project"}, {"formula": "TiS3", "space_group": "P2_1/m", "share_of_atoms": 0.222, "formation_energy_eV_per_atom": -1.161, "structure_is_from": "the Materials Project"}], "energy_above_that_mixture_meV_per_atom": 128}, "notes_on_the_results": {"notes": ["Through its 8 S, Ba shares edges with 6 Ba and 3 Ti, and corners with 4 Ti. Through its 6 S, Ti shares edges with 3 Ba and 2 Ti, and corners with 4 Ba.", "No moments survive from a start with parallel spins.", "The band gap is indirect, from the zone-boundary point k = (0, 1, 0) to a point near k = (0.44, 0, −0.33). The least direct gap lies at a point near k = (0.04, 1, 0.19). Here k is in the reciprocal axes of the conventional cell."], "on_the_method": {"known_error": "On compounds with a large volume per atom in our tests, it missed measured formation enthalpies by 0.06 eV per atom and volumes by 1.7% on average. Its competing phases and elements may have used any of our builds. Put on one zero, their energies agreed within 0.13 meV per atom in nine of ten, but about one magnetic run in fifty ended in another state."}}, "run_times": {"relaxation_and_ground_state": ["The learned potential PET-MAD, first guess at the structure, which DFT may not use (12 atoms): 12 s on 4 vCPUs (AMD EPYC).", "r²SCAN+rVV10 single point (12 atoms, 32 k-points, spin-polarised): 18 s on 4 vCPUs (Intel Xeon).", "r²SCAN+rVV10 single point (12 atoms, 135 k-points): 9 s on 16 vCPUs (Intel Xeon).", "r²SCAN+rVV10 relaxation (12 atoms, 32 k-points, 7 steps): 9 s on 16 vCPUs (Intel Xeon).", "r²SCAN+rVV10 single point with band energies, 2 runs (12 atoms, 32 k-points): 10 s (bands at 86 k-points) and 11 s (bands at 60 k-points) on 16 vCPUs (Intel Xeon).", "Together these used 12 vCPU-minutes."]}}